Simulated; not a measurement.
{"property": "core-level binding energies and their shifts (XPS)", "surface": "bare GaN(10-10)", "species": "ZrCl4 (zirconium tetrachloride), adsorbed whole. Its Zr is bonded to 2 N of the surface; 4 of its Cl are each bonded to 1 Ga of the surface.", "structure_from": "r²SCAN+rVV10 in our DFT code relaxed it, after a search with a learned potential. It's the lowest structure found in which the adsorbate stays whole, and its reactions, which may lead lower, weren't searched for. In that functional it lies at -4.14 eV from the clean slab and the free adsorbate.", "series": ["Core levels after adsorption of compounds of Zr on bare GaN(10-10), changing the ligands", "Core levels after adsorption of the compounds MCl4 on bare GaN(10-10), changing the central atom M", "Core levels after adsorption of ZrCl4 on the bare nonpolar faces of hexagonal semiconductors, changing the compound", "Core levels after adsorption of ZrCl4 on GaN(10-10), changing how the surface is ended"], "slab": "The slab was cut from the bulk crystal, with 4 bilayers and a bare, relaxed back. The lowest 2 are held. Here its cell has 48 Ga, 48 N, Zr and 4 Cl in all, on 0.99 nm², which makes 1.01 of the added species per nm².", "definition": "A binding energy is the energy that takes one electron out of that atom's core shell, with the other electrons relaxed and the nuclei held, as in the main line of an X-ray photoelectron spectrum (XPS). It counts from the clean face's vacuum level, with the substrate's own lines held where they are on the clean face, as spectra are aligned in practice. A measured spectrum counts from the sample's Fermi level, and so lies several eV lower, so it's the distances between the lines here, the substrate's included, that compare with one. A shift is this line less the other, so that a positive one is a higher binding energy. Its initial-state part is the change in the depth of the shell's Kohn–Sham level without a hole, and its final-state part is the rest, which is negative where the hole is better screened. Satellites, multiplets and vibrations are left out.", "method": "Plane-wave PAW DFT in VASP 6.6.1, in r²SCAN, HSE06 and PBEsol, all on that one structure, with a cutoff of 450 eV, real-space projectors, Gaussian smearing of 0.05 eV, the Γ point, and the Coulomb kernel cut off across the vacuum. The PAW files are Ga_d, N_GW, Zr_sv and Cl_GW. Each energy is the difference of two self-consistent total energies, with and without the hole (ΔSCF). The hole is spherical and has no spin, and the rest of the core is frozen. The runs have no spin. The electron leaves the slab. Our own classical correction turns the thin slab, with a hole in every cell, into a thick solid with one hole. It treats the hole as a charge in a layered dielectric (after Komsa and Pasquarello, Phys. Rev. Lett. 110, 095505, 2013), whose permittivity is the slab's own answer to a field in r²SCAN. With a hole the bands' fillings are held, with few or no empty bands, so VASP's warnings of too few bands and of their order are expected. The energy is minimised until a step gains under 3 meV, or for at most 16 steps (twice, if those still gain over 30), in PBEsol from the ground state's orbitals, and then in each other functional from the last one's. That aims at the state which grows out of the ground state, though where the hole pulls an empty level down, electrons can drift into it. Charges are Bader's, from critic2, and count the hole's own. They're only a rough guide to a shift, since a hole makes its atom's basin swell, and the border between two atoms of one element moves easily. So a species' gain of Bader electrons overstates what the hole draws from the slab, most of all where its atom is bonded to the surface. A bond here is a distance within about 0.4 Å of the sum of two covalent radii.", "scale": "The calculation gives only differences, so each functional is made to match one measured line of each element, which no shift depends on: Zr 3d5/2 at 178.8 eV from the Fermi level in zirconium (as given by the X-Ray Data Booklet), with HSE06 made to match r²SCAN on ZrCl4 gas instead; Cl 2p3/2 at 207.39 eV in HCl gas (as given by Beach, 1985); Ga 2p3/2 at 1116.4 eV from the Fermi level in gallium (as given by the X-Ray Data Booklet), with HSE06 made to match r²SCAN on GaMe3 gas instead; N 1s at 405.52 eV in NH3 gas (as given by Jana and Herbert, 2023). ", "known_errors": "Our lab check was on OH, water and small molecules on oxides, half of them on TiO₂. r²SCAN missed 14 measured shifts between two lines of one element in one sample by 0.30 eV on average, or 11% of their mean size (HSE06 by 0.31 eV and PBEsol by 0.29 eV), and by 1.1 at most, and had the right sign in 14 of the 14 of 0.2 eV or more. It missed 4 distances between lines of unlike elements by 0.34 eV on average, or 0.16% (HSE06 by 0.26 eV and PBEsol by 0.53 eV), and by 0.5 at most. That met our own marks. It had no case like this one, with such a species on this sort of substrate, so these values' errors may be larger. A transition metal's own line in a compound is less sure: r²SCAN missed 6 measured shifts of Ti, Cr, Fe and Co between gases by 0.45 eV on average, or 18% (HSE06 by 0.30 eV). The scale of Zr and Ga is set in a metallic crystal, and carries over to other materials less well. On such scales r²SCAN's binding energies of gases were off from measurements by -0.1 to +0.1 eV for Sn, -1.2 to -0.3 eV for Ti, -1.1 to -0.3 eV for Cr, +0.3 to +0.4 eV for Fe and +0.2 to +0.9 eV for Co (at most 0.3%), and no other element was tested. A distance between such a line and another element's has that error too, and shifts between like compounds should be surer. On the molecules by which we chose the PAW files, r²SCAN's shifts differed on average from those of all-electron PySCF, whose whole core relaxes, by 0.05 eV for Zr (2%; 4 molecules; 0.05 eV in the final-state part alone), 0.09 eV for Cl (3%; 7 molecules; 0.03 eV in the final-state part alone), 0.04 eV for Ga (2%; 4 molecules; 0.29 eV in the final-state part alone) and 0.04 eV for N (1%; 8 molecules; 0.02 eV in the final-state part alone). In tests on a few insulators and semiconductors, a line moved by 0.03 eV on average and 0.16 at most with the holes twice as far apart, at the same coverage (21 holes, in PBEsol); by 0.03 eV on average and 0.10 at most with a thicker slab (9 holes, in PBEsol); by 0.01 eV on average and 0.08 at most with a finer k-mesh (15 holes, in PBEsol); by 0.03 eV on average and 0.13 at most with a cutoff of 600 eV and exact projectors (9 holes, in r²SCAN). Between our thin slabs of one compound, the distance of the substrate's own lines from each other varies by up to about 0.4 eV (0.7 in SrTiO₃). No shift of a surface species from a free molecule was checked against measurements, and such a one also has the error of the face's vacuum level. The lines are for this coverage, and include the field of the species in the other cells. In three PBEsol tests outside metals, a quarter of the coverage moved a line by 0.14 to 0.37 eV, or 14 to 27% of the species' change to the vacuum level. A line also depends on its structure: bonds 0.02 Å shorter moved one molecule's Hf 4f by 0.22 eV.", "substrate": {"about": "Its own lines are of a hole on one atom near the clean slab's middle, which is only 5 Å under its outermost atoms, moved by their initial-state shifts to the mean of that element's atoms there.", "binding_energy_eV": {"Ga 2p3/2": {"r²SCAN": 1121.56, "HSE06": 1121.52, "PBEsol": 1121.49}, "N 1s": {"r²SCAN": 401.79, "HSE06": 401.79, "PBEsol": 402.08}}, "electronic_permittivity_in_the_slab's_middle_in_r²SCAN": 5.9, "change_of_the_vacuum_level_from_the_clean_face's_in_r²SCAN_eV": 0.26}, "lines": [{"line": "Zr 3d5/2", "atom": "Zr1", "which_is": "Zr in ZrCl4, bonded to 4 Cl, and to 2 N of the surface", "atoms_like_it_with_itself": 1, "bond_lengths_ang": {"Cl": [2.62, 2.62, 2.68, 2.68], "surface N": [2.1, 2.1]}, "height_over_the_clean_face's_outermost_heavy_atom_ang": 1.5, "doubt": "Its energy was slow to settle, probably as electrons drifted into a level that the hole pulls down. So every functional's value may include some or all of that transfer, and a measured line may be split, or lie higher. ", "binding_energy_eV": {"r²SCAN": 187.17, "HSE06": 187.2, "PBEsol": 186.79}, "shifts": [{"from": "free ZrCl4's Zr bonded to 4 Cl", "eV": {"r²SCAN": -2.18, "HSE06": -2.15, "PBEsol": -2.16}, "initial-state_part_in_r²SCAN_eV": -0.16, "final-state_part_in_r²SCAN_eV": -2.02}], "in_r²SCAN": {"bader_charge_without_and_with_the_hole_e": [2.34, 2.21], "species'_gain_of_bader_electrons_with_the_hole": 0.7, "correction_for_the_hole's_images_already_included_eV": 3.19}}, {"line": "Cl 2p3/2", "atom": "Cl2", "which_is": "Cl in ZrCl4, bonded to Zr, and to Ga of the surface", "atoms_like_it_with_itself": 4, "bond_lengths_ang": {"Zr": [2.62], "surface Ga": [2.42]}, "height_over_the_clean_face's_outermost_heavy_atom_ang": 2.1, "binding_energy_eV": {"r²SCAN": 204.12, "HSE06": 204.11, "PBEsol": 204.12}, "shifts": [{"from": "free ZrCl4's Cl bonded to Zr", "eV": {"r²SCAN": -1.88, "HSE06": -1.92, "PBEsol": -1.88}, "initial-state_part_in_r²SCAN_eV": -0.34, "final-state_part_in_r²SCAN_eV": -1.54}], "in_r²SCAN": {"bader_charge_without_and_with_the_hole_e": [-0.65, 0.03], "species'_gain_of_bader_electrons_with_the_hole": 0.28, "range_of_the_like_atoms'_initial-state_shifts_from_this_one_eV": [0.0, 0.16], "correction_for_the_hole's_images_already_included_eV": 3.39}}, {"line": "Ga 2p3/2", "atom": "Ga3", "which_is": "surface Ga bonded to 3 N, and to Cl of the species", "atoms_like_it_with_itself": 2, "bond_lengths_ang": {"N": [1.83, 1.94, 1.95], "species Cl": [2.42]}, "height_over_the_clean_face's_outermost_heavy_atom_ang": 0.0, "binding_energy_eV": {"r²SCAN": 1121.94, "HSE06": 1121.94, "PBEsol": 1121.83}, "shifts": [{"from": "the substrate's own line", "eV": {"r²SCAN": 0.38, "HSE06": 0.42, "PBEsol": 0.34}, "initial-state_part_in_r²SCAN_eV": 0.28, "final-state_part_in_r²SCAN_eV": 0.1}], "in_r²SCAN": {"bader_charge_without_and_with_the_hole_e": [1.59, 1.88], "correction_for_the_hole's_images_already_included_eV": 3.16}}, {"line": "Ga 2p3/2", "atom": "Ga4", "which_is": "surface Ga bonded to 3 N, and to Cl of the species", "atoms_like_it_with_itself": 2, "bond_lengths_ang": {"N": [1.89, 1.91, 1.95], "species Cl": [2.34]}, "height_over_the_clean_face's_outermost_heavy_atom_ang": -0.1, "binding_energy_eV": {"r²SCAN": 1122.55, "HSE06": 1122.56, "PBEsol": 1122.41}, "shifts": [{"from": "the substrate's own line", "eV": {"r²SCAN": 0.99, "HSE06": 1.05, "PBEsol": 0.91}, "initial-state_part_in_r²SCAN_eV": 0.92, "final-state_part_in_r²SCAN_eV": 0.07}], "in_r²SCAN": {"bader_charge_without_and_with_the_hole_e": [1.6, 1.88], "correction_for_the_hole's_images_already_included_eV": 3.18}}, {"line": "N 1s", "atom": "N5", "which_is": "surface N bonded to 3 Ga, and to Zr of the species", "atoms_like_it_with_itself": 2, "bond_lengths_ang": {"Ga": [1.94, 1.95, 1.99], "species Zr": [2.1]}, "height_over_the_clean_face's_outermost_heavy_atom_ang": -0.1, "binding_energy_eV": {"r²SCAN": 401.79, "HSE06": 401.84, "PBEsol": 402.06}, "shifts": [{"from": "the substrate's own line", "eV": {"r²SCAN": 0.0, "HSE06": 0.05, "PBEsol": -0.02}, "initial-state_part_in_r²SCAN_eV": 0.0, "final-state_part_in_r²SCAN_eV": 0.0}], "in_r²SCAN": {"bader_charge_without_and_with_the_hole_e": [-1.58, -1.34], "correction_for_the_hole's_images_already_included_eV": 3.19}}], "agreement_of_the_functionals": {"shifts_whose_sign_they_agree_on": 4, "shifts_whose_sign_they_disagree_on": 0, "other_shifts_within_0.1_eV_of_zero_in_one_or_more": 1, "their_mean_span": "0.07 eV, or 7% of the shifts' mean size"}, "clean_face's_top_atoms'_binding_energies_in_r²SCAN_eV": ["N bonded to 3 Ga, 0.0 Å deep: 400.98", "Ga bonded to 3 N, 0.3 Å deep: 1122.21", "Ga bonded to 4 N, 0.8 Å deep: 1121.22", "N bonded to 4 Ga, 0.9 Å deep: 402.21"], "structure": {"about": "In Å, with z along the outward normal. The atoms with lines are numbered, and the rest of the species and the slab's nearest atoms follow.", "cell_ang": [[10.845, 0.0, 0.0], [-4.937, 9.095, 0.0], [0.0, 0.0, 22.0]], "atoms": ["Zr1 0.00 0.00 0.00", "Cl2 0.47 2.50 0.62", "Ga3 -0.09 3.50 -1.51", "Ga4 2.42 -1.12 -1.55", "N5 1.34 0.51 -1.54", "Cl 2.36 -1.00 0.78", "Cl -2.35 0.97 0.62", "Cl -0.44 -2.53 0.78", "N -0.96 5.11 -1.47", "N 4.13 -0.96 -2.34", "N 1.35 -2.49 -2.35", "Ga -0.24 0.45 -2.66", "N 1.66 3.57 -2.34", "N -1.14 2.11 -2.38", "Ga 2.58 1.88 -2.27", "N -1.15 -0.85 -1.54", "Ga -0.37 -2.64 -1.55", "Ga -2.88 1.98 -1.51", "Ga -2.65 4.88 -2.26", "Ga 0.14 6.41 -2.25", "Ga 3.81 -0.38 -4.23", "Ga 1.05 -1.94 -4.23", "Ga 1.33 4.17 -4.22", "Ga -1.47 2.71 -4.23", "N 0.12 -0.22 -4.36", "N 2.87 1.32 -4.17", "Ga 2.68 5.04 -1.70", "Ga 5.16 0.50 -1.71", "N 4.27 2.06 -1.47", "N 6.95 0.56 -2.34", "N -1.44 -3.98 -2.34"]}, "run_times": ["the ground state of a slab in VASP, in PBEsol and then r²SCAN and then HSE06, with its answer to a field (101 atoms): 1,457 s on 16 vCPUs (Intel Xeon).", "a core hole of a slab in VASP, in PBEsol and then r²SCAN and then HSE06, 5 runs (101 atoms): 998 to 2,120 s each on 16 vCPUs (AMD EPYC, Intel Xeon)."]}